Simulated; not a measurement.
{"formula": "SrTiO3", "space_group": "Pm-3m", "property": "a dopant's or impurity's charge states, levels and formation energy", "of": {"defect": "Be on Sr's site"}, "series": ["Guests on Sr's site in SrTiO3 (Pm-3m)", "Be on Sr's site in different crystals"], "results": {"r²SCAN": {"method": {"name": "r²SCAN supercell at one k-point, searched from several starting structures in PBEsol, corrected for its size, and set against HSE06's band edges", "program": "VASP 6.6.1 for the supercells and the alignment of the band edges, and our DFT code for the host's permittivities, gap in HSE06 and competing phases, with our own scripts for the search, the relaxations and the size correction", "known_error": "As it's run here, against 16 measured levels of s and p elements on a site (12 in Si or Ge), this method was 0.09 eV off on average, or 7% of the gap (34% at worst), where guessing mid-gap is 31% off. That passed our mark. It gave no value for 2 more. The tests of the method as it's run here weren't blind: the calculation, and our rules for which values count, were refined after results on those cases had been seen, though nothing was fitted to them. Formation energies were checked only for 8 interstitial 3d metals in Si, and were 0.43 eV (16%) from measured ones on average, and mostly too low.", "formation_energies": "They are VASP's, and aren't shifted to our DFT code's, since no repeat in that code gave one. Only one of the host's elements is set by our DFT code's formation energy of the host. VASP's PAW files here are lighter, and on 247 binary compounds such files' formation energies differed from our DFT code's by 2% on average, but by up to 0.6 eV an ion in oxides."}, "values": {"stable_charges": null, "transition_levels": null, "formation_energy_with_fermi_level_at_valence_band_top_eV": null, "formation_energy_with_fermi_level_in_mid_gap_eV": null}}, "HSE06": {"method": {"name": "HSE06 supercell at one k-point, with the atoms relaxed from where r²SCAN left them after a search in PBEsol, and corrected for its size", "program": "Our DFT code, after the semilocal runs in VASP 6.6.1, with our own scripts for the search, the relaxations and the size correction", "known_error": "As it's run here, against 18 measured levels of s and p elements on a site (13 in Si or Ge), this method was 0.08 eV off on average, or 9% of the gap (36% at worst), and mostly too high, where guessing mid-gap is 32% off. That passed our mark. The tests of the method as it's run here weren't blind: the calculation, and our rules for which values count, were refined after results on those cases had been seen, though nothing was fitted to them."}, "values": {"stable_charges": null, "transition_levels": null}}, "DD-RSH-CAM": {"method": {"name": "DD-RSH-CAM supercell at one k-point, with the atoms relaxed from where r²SCAN left them after a search in PBEsol, and corrected for its size", "program": "Our DFT code, after the semilocal runs in VASP 6.6.1, with our own scripts for the search, the relaxations and the size correction", "known_error": "As it's run here, against 16 measured levels of s and p elements on a site (13 in Si or Ge), this method was 0.10 eV off on average, or 10% of the gap (42% at worst), and mostly too high, where guessing mid-gap is 31% off. That passed our mark. It gave no value for 2 more. The tests of the method as it's run here weren't blind: the calculation, and our rules for which values count, were refined after results on those cases had been seen, though nothing was fitted to them."}, "values": {"stable_charges": null, "transition_levels": null}}}, "agreement": "No functional gave this defect settled charges or levels, so there are none to compare.", "explaining_quantities": {"about": "These are for the first supercell, and the charges that came out stable, except those whose energy is only an estimate. Each functional relaxes from the last one's structure, and stops once it's predicted to gain under 8 meV more (16 in r²SCAN, after its first step), so distances may be a few hundredths of an Å off its own minimum, or still the last one's. One k-point can split bonds that should be equal, by as much as 6% for a soft centre in a narrow gap, and so a splitting of that size doesn't show a real distortion. A guest's move off its site may be false too. Orbitals are Kohn–Sham ones at the supercell's one k-point, which misses the band edges, and count from that functional's own valence-band top with no correction for the cell's charge, so they aren't transition levels. The nearest atoms needn't all be bonded.", "host_band_edges_on_r²SCAN's_structure_with_the_mean_potentials_aligned": {"r²SCAN": {"valence_band_top_eV": 0.0, "conduction_band_bottom_eV": 2.24}, "HSE06": {"valence_band_top_eV": -0.7, "conduction_band_bottom_eV": 2.63}}, "r²SCAN": {"moments_and_shares": "within VASP's atomic spheres", "nearest_atoms_of_the_replaced_atom_Å": {"O": [2.76, 2.76, 2.76, 2.76, 2.76, 2.76, 2.76, 2.76, 2.76, 2.76, 2.76, 2.76]}, "by_charge": {"+2": {"is_settled": false, "no_atom_moved_in_this_functional": true, "nearest_atoms_Å": {"O": [1.63, 1.65, 1.81, 1.85, 3.04, 3.06, 3.09, 3.11], "Ti": [2.44, 3.08, 3.09], "Sr": [3.2]}, "guest_off_its_site_Å": 1.1, "largest_move_of_a_host_atom_Å": 1.4, "the_cell's_moment_μB": 0, "highest_filled_orbital": {"eV": -0.25, "percent_on_the_guest": 0}, "lowest_empty_orbital": {"eV": 2.63, "percent_on_the_guest": 0}}, "0": {"is_settled": false, "nearest_atoms_Å": {"O": [1.58, 1.58, 1.6, 2.89, 2.89, 3.24], "Ti": [2.26, 3.0, 3.29, 3.3], "Sr": [3.23, 3.24]}, "guest_off_its_site_Å": 1.4, "largest_move_of_a_host_atom_Å": 0.44, "the_cell's_moment_μB": 0, "highest_filled_orbital": {"eV": -0.24, "percent_on_the_guest": 0}, "lowest_empty_orbital": {"eV": 2.72, "percent_on_the_guest": 0}}}}, "HSE06": {"moments_and_shares": "Hirshfeld's and Voronoi's, in our DFT code", "nearest_atoms_of_the_replaced_atom_Å": {"O": [2.76, 2.76, 2.76, 2.76, 2.76, 2.76, 2.76, 2.76, 2.76, 2.76, 2.76, 2.76]}, "by_charge": {"+2": {"is_settled": false, "nearest_atoms_Å": {"O": [1.58, 1.62, 1.83, 1.94, 3.07, 3.08, 3.1, 3.12], "Ti": [2.42, 3.07, 3.09], "Sr": [3.18]}, "guest_off_its_site_Å": 1.14, "largest_move_of_a_host_atom_Å": 1.39, "the_cell's_moment_μB": 0, "highest_filled_orbital": {"eV": -0.29, "percent_on_the_guest": 0}, "lowest_empty_orbital": {"eV": 3.91, "percent_on_the_guest": 0}}, "0": {"is_settled": false, "nearest_atoms_Å": {"O": [1.56, 1.56, 1.58, 3.05, 3.07, 3.21], "Ti": [2.25, 3.11, 3.24, 3.26], "Sr": [3.25, 3.26]}, "guest_off_its_site_Å": 1.4, "largest_move_of_a_host_atom_Å": 0.39, "the_cell's_moment_μB": 0, "highest_filled_orbital": {"eV": -0.28, "percent_on_the_guest": 0}, "lowest_empty_orbital": {"eV": 3.95, "percent_on_the_guest": 0}}}}, "DD-RSH-CAM": {"moments_and_shares": "Hirshfeld's and Voronoi's, in our DFT code", "nearest_atoms_of_the_replaced_atom_Å": {"O": [2.76, 2.76, 2.76, 2.76, 2.76, 2.76, 2.76, 2.76, 2.76, 2.76, 2.76, 2.76]}, "by_charge": {"+2": {"is_settled": false, "nearest_atoms_Å": {"O": [1.55, 1.59, 1.88, 2.04, 3.08, 3.1, 3.1, 3.17], "Ti": [2.42, 3.07, 3.09], "Sr": [3.17]}, "guest_off_its_site_Å": 1.16, "largest_move_of_a_host_atom_Å": 1.36, "the_cell's_moment_μB": 0, "highest_filled_orbital": {"eV": -0.3, "percent_on_the_guest": 0}, "lowest_empty_orbital": {"eV": 4.85, "percent_on_the_guest": 0}}, "0": {"is_settled": false, "nearest_atoms_Å": {"O": [1.55, 1.56, 1.57, 3.15, 3.16, 3.21, 3.24], "Ti": [2.24, 3.17, 3.21, 3.23], "Sr": [3.27]}, "guest_off_its_site_Å": 1.42, "largest_move_of_a_host_atom_Å": 0.33, "the_cell's_moment_μB": 0, "highest_filled_orbital": {"eV": -0.26, "percent_on_the_guest": 0}, "lowest_empty_orbital": {"eV": 4.89, "percent_on_the_guest": 0}}}}}, "structure": {"host": {"relaxed_in": "r²SCAN", "relaxed_by": "our DFT code", "cell": {"a": 3.907}, "sites": [["Sr", "1a", 0, 0, 0], ["Ti", "1b", 0.5, 0.5, 0.5], ["O", "3c", 0, 0.5, 0.5]], "starting_structure": "a measured one from the Crystallography Open Database"}, "defect_in_r²SCAN": {"supercell_vectors_Å": [[3.907, 7.813, 3.907], [3.907, 3.907, -7.813], [-3.907, 7.813, -3.907]], "the_16_nearest_atoms_from_the_guest_by_charge_Å": {"+2, not settled": [["O", -1.2, 0.95, 0.55], ["O", 0.59, 1.0, -1.18], ["O", -1.06, -0.87, -1.18], ["O", 0.9, -0.06, 1.62], ["Ti", -1.49, 1.08, -1.6], ["O", 2.47, -0.93, -1.51], ["O", 2.15, -0.8, 2.02], ["Ti", 2.48, 1.06, -1.48], ["O", -1.6, -0.92, 2.48], ["Ti", -1.59, 1.07, 2.42], ["O", 2.84, 1.21, 0.38], ["Sr", 0.52, 3.14, 0.36], ["O", -1.43, -2.98, 0.45], ["Ti", -1.45, -2.76, -1.43], ["O", 0.5, -3.07, -1.63], ["Sr", -3.42, -0.87, 0.44]], "0, not settled": [["O", -0.93, 0.88, 0.91], ["O", -0.99, -0.85, -0.89], ["O", 0.61, 1.05, -1.05], ["Ti", -1.49, 1.22, -1.18], ["O", 2.55, -0.9, -1.02], ["O", 2.48, 1.14, 0.93], ["Ti", 2.61, 1.06, -1.06], ["Sr", 0.63, -0.87, -3.04], ["Sr", 0.62, 3.05, 0.88], ["O", 0.66, -3.02, -0.99], ["Ti", -1.3, -2.82, -1.06], ["Ti", -1.32, 1.03, 2.84], ["O", 0.66, 1.04, 3.11], ["O", -1.47, -2.88, 0.93], ["O", -1.42, -0.88, 2.97], ["O", -1.41, 3.02, -0.98]]}}}, "notes": {"on all the methods": ["The perfect crystal gains by a distortion that a defect or a carrier set off in another calculation, so it is probably unstable at 0 K. These numbers count from the undistorted form, and a state whose cell has taken up that distortion comes out too low.", "Charges from +2 to −2 were calculated, in a supercell of 60 atoms whose images lie 9.6 Å apart. There, at one mean-value k-point, away from Γ, VASP relaxed 17 defect structures with PBEsol, and then, with r²SCAN, the best at each charge that the defect held. A relaxation stops, often at its first step in the second functional, once it is predicted to gain under 4 meV more in the first or 8 meV in the second (16 after its first step), and that gain is counted. One that runs out of steps may have up to 50 meV left. The size correction (after Kumagai and Oba) uses a static permittivity taken as over 200. In our DFT code's perturbation theory with r²SCAN a polar vibration is imaginary, at 91i cm⁻¹, so the crystal has no static permittivity of its own, and that vibration is taken as real and very soft.", "No sure result came of the search for a distortion that traps a hole at a charge of 0, so a lower state at a charge of +1 may have been missed.", "An electron that might trap itself beside it wasn't sought.", "This Be has no valence electron left to give once the defect's charge is 0, so at +2 the further holes are on the host's atoms.", "Only the nearest neighbours are listed, so longer bonds may be left out.", "Every value leaves out spin–orbit coupling, which in r²SCAN narrows the host's gap by 0.02 eV (1%).", "The host was relaxed with its symmetry kept. On a coarser k-mesh that both codes took, VASP's gap with the supercell's PAW files differs from our DFT code's in HSE06 by −0.077 eV (−2.3%), and in DD-RSH-CAM by −0.089 eV (−2.1%). The conduction-band bottom is set by our DFT code's gap, so depths below it from VASP's cells would change by as much against VASP's own.", "DD-RSH-CAM's share of exact exchange comes from the electronic permittivity in r²SCAN, and wasn't made self-consistent. Fitted to the screening in the random-phase approximation on r²SCAN's bands, its inverse range is 1.43 Å⁻¹.", "The search can miss a lower structure. In the quickest 59 settled defects of a random sample, twelve further random starting structures at each charge that they held lowered the least energy at some Fermi level by over 0.1 eV in 8, in r²SCAN's first supercell, and by up to 1.3 eV (26% of that gap). This record's search had no such random structures.", "To scale any error here, 0.1 eV is 3% of this crystal's gap in HSE06. The tests and other runs of ours that the methods' notes cite mostly used earlier builds of the programs."], "on r²SCAN": ["The band edges are HSE06's, by our DFT code, 3.3 eV apart, with the top placed by VASP. Aligned by the mean electrostatic potential, HSE06's valence-band top lies 0.70 eV below r²SCAN's, and its conduction-band bottom 0.39 eV above r²SCAN's, whose gap is 2.24 eV with the supercell's settings. Unless it is said below, a deep level stays put while those edges move, so its depth changes by that edge's shift.", "The defect's levels aren't settled, since no sure result came of the search for a distortion that traps a hole at the neutral defect.", "What follows is what came out all the same, and none of it is settled. As the Fermi level rises through the gap, the defect's charge goes from +2 to 0. (+2/0) isn't settled: at a charge of +1, its electron might trap itself in so polar a crystal, and no distortion that would trap it was calculated. Whatever that state's energy, the charges +2 and 0 cross 0.41 eV above the valence-band top and 2.93 eV below the conduction-band bottom. The charge of 0 may not be stable at all, since the state at a charge of +1 may lie lower.", "At a charge of 0, it has 5 O at 1.58 to 2.89 Å, where Sr had 12 O at 2.76 Å (of which 7 O are now 3.24 to 4.13 Å away), and lies 1.4 Å off the site. At a charge of +2, it has 4 O at 1.63 to 1.85 Å, where Sr had 12 O at 2.76 Å (of which 8 O are now 3.04 to 3.92 Å away), and lies 1.1 Å off the site, and one O atom has moved 1.4 Å towards the defect's site, and two O have formed a bond of 1.52 Å.", "Formation energy, not settled: 2.57 eV with the Fermi level in mid-gap (1.76 eV at the valence-band top and 2.57 eV at the conduction-band bottom), under the conditions of growth that favour the defect most, with chemical potentials, counted from the elements at 0 K, of −4.85 eV for Be and −6.15 eV for Sr, in equilibrium with solid BeO from the Materials Project and solid TiO₂ from the Materials Project.", "These further numbers aren't settled. At a charge of +1 the search for a trapped hole found one that is bound by 0.28 eV, but without the hole that structure relaxes in PBEsol to 0.52 eV below the counted one at 0. The distortion that traps the hole costs 1.23 eV, so that its light would peak at 1.82 eV. With a calculated band mass of 0.89 free-electron masses, a hydrogen-like model would bind the electron at a charge of +1 by under 0.01 eV.", "The chemical potentials rest on energies at 0 K in r²SCAN, by our DFT code, of the elements, the host and any competing phases, each relaxed within its symmetry and searched for lower magnetic states in small cells. Those phases were picked from lists of known and predicted crystals by earlier calculations and learned potentials' estimates, so one may have been missed. Unmeasured cells that seem to be only the host with a little of the guest weren't counted.", "The formation energy depends only on the difference between the two chemical potentials, and other pairs may give the same."], "on HSE06": ["The defect's levels aren't settled, since no sure result came of the search for a distortion that traps a hole at the neutral defect. What follows is what came out all the same, and none of it is settled.", "Our DFT code then relaxed the perfect cell and two of the defect's structures in HSE06, on the same lattice. The perfect cell's atoms hardly moved. The valence-band top is the perfect cell's highest level, moved by HSE06's step from its k-point to the true top, and the gap of 3.3 eV is HSE06's by our DFT code.", "At each structure's end our DFT code searched for a lower electronic state, with the net spin free. The atoms were held in that search, so it can miss a state that is lower only once they have moved. For the states that count it found none more than 0.03 eV lower.", "As the Fermi level rises through the gap, the defect's charge goes from +2 to 0. (+2/0) isn't settled: at a charge of +1, its electron might trap itself in so polar a crystal, and no distortion that would trap it was calculated. Whatever that state's energy, the charges +2 and 0 cross 0.47 eV above the valence-band top and 2.86 eV below the conduction-band bottom. The charge of 0 may not be stable at all, since the state at a charge of +1 may lie lower.", "Counting from the valence-band top, the study from r²SCAN's energies, in the same gap, has (+2/0) unsettled at 0.41 eV.", "At a charge of 0, it has 3 O at 1.57 Å, where Sr had 12 O at 2.76 Å (of which 9 O are now 3.05 to 4.13 Å away), and lies 1.4 Å off the site. At a charge of +2, it has 4 O at 1.58 to 1.94 Å, where Sr had 12 O at 2.76 Å (of which 8 O are now 3.07 to 3.95 Å away), and lies 1.1 Å off the site, and one O atom has moved 1.4 Å towards the defect's site, and two O have formed a bond of 1.46 Å.", "The defect's own relaxation in HSE06 gained 0.16 eV at +2 and 0.11 eV at 0."], "on DD-RSH-CAM": ["The defect's levels aren't settled, since no sure result came of the search for a distortion that traps a hole at the neutral defect. What follows is what came out all the same, and none of it is settled.", "Our DFT code then relaxed the perfect cell and two of the defect's structures in DD-RSH-CAM, on the same lattice. The perfect cell's atoms hardly moved. The valence-band top is the perfect cell's highest level, moved by DD-RSH-CAM's step from its k-point to the true top, and the gap of 4.3 eV is DD-RSH-CAM's by our DFT code. DD-RSH-CAM's share of exact exchange falls from 100% at short range to 18% at long range, which is the inverse of the crystal's electronic permittivity, and is half way between at 0.3 Å. Where a band edge is made of d levels whose shell isn't full, DD-RSH-CAM's gap can be far too wide: by 1 to 3 eV in the monoxides from MnO to NiO (Liu et al., 2020, J. Phys.: Condens. Matter 32, 015502). In our tests it is 0.7 eV too wide in TiO₂, whose shell is empty, and in LiCoO₂, whose cobalt has no moment, it is 6.5 eV where HSE06 gives 4.2.", "At each structure's end our DFT code searched for a lower electronic state, with the net spin free. The atoms were held in that search, so it can miss a state that is lower only once they have moved. For the states that count it found none more than 0.03 eV lower.", "As the Fermi level rises through the gap, the defect's charge goes from +2 to 0. (+2/0) isn't settled: at a charge of +1, its electron might trap itself in so polar a crystal, and no distortion that would trap it was calculated. Whatever that state's energy, the charges +2 and 0 cross 0.89 eV above the valence-band top and 3.38 eV below the conduction-band bottom. The charge of 0 may not be stable at all, since the state at a charge of +1 may lie lower.", "Counting from the valence-band top, the study from r²SCAN's energies, in HSE06's gap of 3.3 eV, has (+2/0) unsettled at 0.41 eV.", "At a charge of 0, it has 3 O at 1.56 Å, where Sr had 12 O at 2.76 Å (of which 9 O are now 3.15 to 4.13 Å away), and lies 1.4 Å off the site. At a charge of +2, it has 4 O at 1.55 to 2.04 Å, where Sr had 12 O at 2.76 Å (of which 8 O are now 3.08 to 3.97 Å away), and lies 1.2 Å off the site, and one O atom has moved 1.4 Å towards the defect's site, and two O have formed a bond of 1.45 Å.", "The defect's own relaxation in DD-RSH-CAM gained 0.26 eV at +2 and 0.20 eV at 0."]}, "run_times": ["HSE06 single point, with a search for lower states, in our DFT code (60 atoms): 207 s on 8 vCPUs (AMD EPYC).", "HSE06 relaxation, with a search for lower states, in our DFT code, 3 runs (60 atoms): 83 to 547 s each on 8 vCPUs (AMD EPYC).", "HSE06 band edges of the host in our DFT code (5 atoms): 6 s on 16 vCPUs (AMD EPYC).", "DD-RSH-CAM single point, with a search for lower states, in our DFT code (60 atoms): 386 s on 8 vCPUs (AMD EPYC).", "DD-RSH-CAM relaxation, with a search for lower states, in our DFT code, 4 runs (60 atoms): 120 to 1,009 s each on 8 vCPUs (AMD EPYC).", "DD-RSH-CAM band edges of the host in our DFT code (5 atoms): 7 s on 16 vCPUs (AMD EPYC)."]}